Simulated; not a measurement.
{"formula": "Sn3GeO8", "space_group": "Immm", "property": "surface energy and band edges", "of": {"face": "(0 0 1)", "termination": "2 O, with Sn3GeO4 at 1.24 Å beneath it as cut"}, "method": {"name": "r²SCAN on a slab, with HSE06 for the band edges that are marked so", "program": "dft", "known_error": "In our tests on ten faces, ionisation energies were on average 0.4 eV off in HSE06 and 0.8 in r²SCAN, and up to 1.1 and 1.7 too low (MgO), and seven faces' affinities 0.3 and 0.4 eV off on average, and up to 0.9 and 1.2; the surface energy is untested."}, "notes": ["The band edges are the crystal's own, and leave out the face's states in the gap.", "The cut breaks 9.7 Sn–O (2.07 Å) bonds per nm², for the two new faces together.", "The slab is bare and stoichiometric. A learned potential (PET-OMat) chose its cut and starting positions, from which r²SCAN relaxed it, with its middle held. A reconstruction may have been missed.", "The values leave out spin–orbit coupling.", "The remaining notes are on the crystal's structure and ground state.", "The gap of an oxide of Zn, Cd, In or tetravalent Sn in r²SCAN is often half the real one."], "caution": "Some of these results are doubtful; see the notes after them.", "values": {"surface_energy_J_per_m2": 1.26, "ionisation_energy_eV": 7.95, "electron_affinity_eV": 6.18, "ionisation_energy_hse06_eV": 8.89, "electron_affinity_hse06_eV": 6.02, "gap_at_face_eV": 1.42, "filled_surface_states_above_valence_top_eV": 0.36, "tensile_surface_stress_averaged_over_directions_N_per_m": 0.9, "outer_atoms_move_out_from_slab_middle_A": {"O": 0.04}}, "structure": {"cell": {"a": 6.239, "b": 6.609, "c": 6.627}, "sites": [["Sn", "2a", 0, 0, 0], ["Sn", "4f", 0.2494, 0.5, 0], ["Ge", "2b", 0, 0.5, 0.5], ["O", "4g", 0, 0.3028, 0], ["O", "4h", 0, 0.2028, 0.5], ["O", "8m", 0.2675, 0, 0.1874]], "relaxed_in": "r²SCAN", "starting_structure": "an ordered model of a disordered alloy, made by putting other elements into a structure from the Materials Project or the Crystallography Open Database and relaxing it with the learned potential PET-OMat", "slab": {"atoms": 72, "thickness_A": 19.9, "surface_cell": {"a": 6.24, "b": 6.61, "gamma": 90.0}}}, "ground_state": {"method": "r²SCAN", "program": "dft", "energy_above_hull_meV_per_atom": 35, "magnetic_order": "none"}, "notes_on_the_results": {"notes": ["The surface stress isn't converged with thickness: a thinner slab gives 1.5 N/m."]}, "run_times": {"this_property": ["The learned potential PET-OMat, first guess at the structure, which DFT may not use (12 atoms): 9 s on 4 vCPUs (AMD EPYC).", "The learned potential PET-OMat, screening and relaxations of candidate slabs, 3 runs (at most 128 atoms): from 78 s (1 face) to 6.4 min (13 faces) on 16 vCPUs, summing to 10 min.", "r²SCAN relaxation in a fixed cell, 6 runs (9 k-points, cell with vacuum): from 15 s (48 atoms, 6 steps) to 29 s (72 atoms, 6 steps) on 16 vCPUs (AMD EPYC), summing to 2.0 min.", "r²SCAN single point, 6 runs (16 k-points, cell with vacuum): from 18 s (48 atoms) to 28 s (72 atoms) on 16 vCPUs (AMD EPYC), summing to 2.3 min.", "r²SCAN single point, 7 runs: from 7 s (12 atoms, 128 k-points) to 49 s (36 atoms, 16 k-points, cell with vacuum) on 4 vCPUs (AMD EPYC), summing to 2.5 min.", "r²SCAN single point with band energies, 3 runs (16 k-points, cell with vacuum): from 52 s to 55 s (both of those: 72 atoms, bands at 16 k-points) on 16 vCPUs (AMD EPYC), summing to 2.7 min.", "r²SCAN single point with band energies (12 atoms, 4×4×4 k-mesh, bands at 1 k-point): 6 s on 4 vCPUs (AMD EPYC).", "HSE06 single point (12 atoms, 4×4×4 k-mesh): 8 s on 16 vCPUs (AMD EPYC).", "HSE06 single point, 3 runs (cell with vacuum): from 3.5 min to 3.9 min (both of those: 48 atoms, 4 k-points) on 16 vCPUs (AMD EPYC), summing to 11 min.", "Together these used 7.8 vCPU-hours.", "These runs were for 3 cuts of its faces together."]}}